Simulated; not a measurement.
{"title": "HF splitting its H–F bond, from starts over ZnF and O, on fluorinated wurtzite ZnO(0001), with 5.6 bridging F per nm², at site 2", "sort": "a cation's further halogenation", "process": "chemical etching, by neutral molecules or atoms in a vacuum, with no ions, light or solvent", "equation": "*ZnF + HF(g) → *ZnF–F + H (on 1 O), where F109 is shared with Zn100 and Zn91", "notation": "A star marks an atom that is bound to the rest of the solid, a dot a dangling bond, and (g) one molecule or atom in the gas. A cation is written with every halogen that touches it, shared ones included, and without its other anions, so that isn't its valence.", "surface": "fluorinated wurtzite ZnO(0001), with 5.6 bridging F per nm².", "molecules": ["HF, hydrogen fluoride"], "series": [{"series": "A molecule parts over two of the surface's atoms (the proton's relay: none; the surface: fluorinated wurtzite ZnO(0001), with 5.6 bridging F per nm²; the site: 2; the cation's halogens: F; the atoms to which its halves are drawn: Zn and O)", "what_changes": "the etchant", "here": "HF"}, {"series": "A molecule parts over two of the surface's atoms (the etchant: HF; the surface: fluorinated wurtzite ZnO(0001), with 5.6 bridging F per nm²; the site: 2; the cation's halogens: F; the atoms to which its halves are drawn: Zn and O)", "what_changes": "the proton's relay", "here": "none"}, {"series": "A molecule parts over two of the surface's atoms (the etchant: HF; the proton's relay: none; the cation's halogens: F; the atoms to which its halves are drawn: a cation and O)", "what_changes": "the surface and its site", "here": "fluorinated wurtzite ZnO(0001), with 5.6 bridging F per nm²; site 2, Zn and O"}], "method": {"slab": "The slab was cut from the bulk crystal, with 4 bilayers, of which the lowest 2 are held. It has one F for every two top Zn, at places that were sought with the learned potential PET-MAD and ranked in r²SCAN+rVV10. Its back has H on half of the O, which fills its bands. For this record DFT relaxed all but the 54 held atoms of the slab's 108 (Zn₄₈H₆O₄₈F₆), in a periodic cell of 11.17 by 11.17 Å at 120° (1.08 nm²) that is 25 Å high. The cell's sides and the held atoms' places were set beforehand, with our DFT code, another plane-wave PAW code.", "dft": "Plane-wave PAW DFT in VASP 6.6.1, with a cutoff of 500 eV, the Γ point alone, Gaussian smearing of 0.01 eV and a dipole correction. Each gas is one molecule in a box, at the same cutoff. The PAW datasets are VASP's F_GW_new, H_GW, O_GW_new and Zn_GW, whose projectors are applied in real space on slabs. Structures were converged on r²SCAN+rVV10's own forces, to 0.03 eV/Å unless a doubt says otherwise, by our optimiser, in which a learned potential only chooses the next point. Each energy is then a single point from a fresh start, with its total moment held at a whole number. Where a closed shell on a slab had orbitals that polarise easily, or a narrow gap, a start with opposed moments was tried too, and a triplet if that won, if the gap was narrow or, in r²SCAN+rVV10, if one atom had filled and empty levels close together. A molecule with a small gap was tried at other total moments. Other methods began from r²SCAN+rVV10's moments, and on a slab kept an open shell's total. The lowest state is given, and that search can miss a lower one. The values in HSE06-D3(BJ), rev-vdW-DF2 and RPBE are such single points on r²SCAN+rVV10's structures, and not those methods' own minima or saddles. RPBE has no dispersion term, so can put a state that dispersion binds, as it does a large adsorbed molecule, far too high. Short launches in RPBE start each run, seed its spins, and print the charges of r²SCAN+rVV10's orbitals, which they then hold still. Their energies and forces, of which VASP can warn, aren't used. HSE06's exact exchange is on VASP's coarser grid (PRECFOCK = Fast), which by an estimate puts about 1% of such cases off by 0.02 to 0.05 eV, or over 10% of a small value.", "search": "Paths were searched with the potential PET-MAD (PET-MAD-S 1.6, learned from r²SCAN without spin), with D3(BJ) added. From 3 choices of reacting atoms it relaxed 99 poses with the bonds half made, tried to climb from 6 of them to saddles, and drove the bonds from 10 other starts, and found 3 paths, repeats included. One of the lowest paths was then tried in DFT. Each saddle has a negative curvature in DFT, and was followed down on both sides. A lower path, or another reaction altogether, may exist. Any barrier between the gas and the path's start wasn't searched for in DFT. Beside those counts, a second search from 26 new starts, with another learned potential, offered DFT no further path.", "zero_point_terms": "They are harmonic, from the vibrations of 10 atoms at and around the reacting bonds, with all the others held. DFT's are from central differences of 0.03 Å, which soften the turning of an X–H, so that a free H₂'s or HF's reads up to about 200i cm⁻¹. "}, "known_errors": ["This sort of step hasn't been checked against measurements. Where 17 saddles from the same search were set against experiments, mostly for small molecules on silicon and metals, r²SCAN+rVV10's energy from the gas was off by 0.38 eV on average (70% of their mean size), and too low in 16. These checks, and any counts of repeated searches, are from calculations in our DFT code, another code. The quickest 26 of 28 steps that were searched afresh in both codes had the same sort of outcome, though in one a search found only a part of the path. Their r²SCAN+rVV10 barriers and other energies differed by a mean 0.018 eV (under 2%), and by at most 0.05 eV but for two reaction energies (0.13 and 0.28 eV), whose searches probably found different products. The other 2 weren't compared.", "In a random 44 steps with a whole barrier, a harder search from another seed moved that by a mean 0.04 eV (3%), and lowered no highest saddle by over 0.05 eV, but in two it found only a barrier 0.3 or 0.5 eV (5 or 48%) higher. Of eight with a partial or stray path, it lowered one by 1.05 eV (75% of those barriers' mean). Of 11 with no barrier, it gave a saddle in one. ", "Energies are electronic ones, extrapolated to no smearing, with no zero-point, thermal or entropy terms and no spin–orbit coupling. They hold for this slab and coverage, and the slab's size wasn't varied for this case."], "doubts": ["The slab is undoped, so the field of the crystal's spontaneous polarisation isn't screened by carriers.", "Some of these results are doubtful; see the notes after them."], "reacting_bonds": {"mechanism_searched": "The molecule's F goes to Zn. Its H is drawn towards O, but may end elsewhere.", "site_and_mechanism": "over two bonded atoms", "bonds_to_form": ["Zn97–F109"], "bonds_to_break": ["F109–H110"], "pairs_that_the_search_drew_together": ["O88–H110"], "bonds_free_to_break_or_stay": ["Zn97–O88"]}, "outcome": "One saddle was found on the path.", "values": [{"quantity": "barrier", "definition": "The energy of the saddle less that of the path's start.", "eV": {"r²SCAN+rVV10": 1.16, "HSE06-D3(BJ)": 1.34, "rev-vdW-DF2": 1.27, "RPBE": 1.41}, "agreement": "The slab's 3 methods with dispersion span 0.18 eV, or 16% of r²SCAN+rVV10's value.", "zero_point_term_to_add_eV": {"r²SCAN+rVV10": -0.06}}, {"quantity": "saddle's energy from the gas", "definition": "The energy of the saddle less that of the reactants apart. It's negative where the saddle lies below the gas's level.", "eV": {"r²SCAN+rVV10": 0.14, "HSE06-D3(BJ)": 0.39, "rev-vdW-DF2": 0.36, "RPBE": 0.83}, "agreement": "The slab's 3 methods with dispersion agree on the sign, and span 0.25 eV, or 179% of r²SCAN+rVV10's value. RPBE, without dispersion, has the same sign as r²SCAN+rVV10.", "zero_point_term_to_add_eV": {"r²SCAN+rVV10": -0.01}}, {"quantity": "reverse barrier", "definition": "The energy of the saddle less that of the path's end.", "eV": {"r²SCAN+rVV10": 0.52, "HSE06-D3(BJ)": 0.51, "rev-vdW-DF2": 0.5, "RPBE": 0.65}, "agreement": "The slab's 3 methods with dispersion span 0.02 eV, or 4% of r²SCAN+rVV10's value.", "zero_point_term_to_add_eV": {"r²SCAN+rVV10": -0.1}}, {"quantity": "adsorption energy", "definition": "The energy of the path's start less that of the reactants apart. It's negative where the gas binds, before it reacts. Only places near the reacting sites were searched.", "eV": {"r²SCAN+rVV10": -1.02, "HSE06-D3(BJ)": -0.94, "rev-vdW-DF2": -0.9, "RPBE": -0.59}, "agreement": "The slab's 3 methods with dispersion agree on the sign, and span 0.12 eV, or 12% of r²SCAN+rVV10's value. RPBE, without dispersion, has the same sign as r²SCAN+rVV10.", "zero_point_term_to_add_eV": {"r²SCAN+rVV10": 0.05}}, {"quantity": "reaction energy", "definition": "The energy of the path's end less that of the reactants apart. It's negative where the step releases energy. The product is the minimum in which this path ends, and may not be the lowest.", "eV": {"r²SCAN+rVV10": -0.38, "HSE06-D3(BJ)": -0.12, "rev-vdW-DF2": -0.14, "RPBE": 0.17}, "agreement": "The slab's 3 methods with dispersion agree on the sign, and span 0.26 eV, or 68% of r²SCAN+rVV10's value. RPBE, without dispersion, has the opposite sign to r²SCAN+rVV10.", "zero_point_term_to_add_eV": {"r²SCAN+rVV10": 0.09}}, {"quantity": "reaction energy to the lowest product found"}], "rate_constants": {"about": "log₁₀ of rates in s⁻¹ over one saddle at one site, by harmonic transition-state theory. Each takes its method's energies, and r²SCAN+rVV10's quantum vibrations of the atoms that the zero-point terms cover, with those under 50 cm⁻¹ raised to that. The spread is that of the methods with dispersion. It isn't the whole error, since tunnelling, other paths, anharmonic motion and the other atoms' entropy are left out. None is given where a barrier is too low for the theory, or from a molecule that the method binds by under 3kT. They haven't been checked against measurements, and aren't rates of growth or etching.", "tables": [{"of": "From the gas over the saddle. It's for a free site and an ideal gas at 1 Torr, and holds while adsorbed molecules mostly desorb again. None is given where they would mostly fill the site.", "rates": [{"celsius": 250, "log10_per_second": {"r²SCAN+rVV10": 1.7, "HSE06-D3(BJ)": -0.7, "rev-vdW-DF2": -0.5, "RPBE": -4.9}, "spread_in_decades": 2.4}, {"celsius": 600, "log10_per_second": {"r²SCAN+rVV10": 2.1, "HSE06-D3(BJ)": 0.7, "rev-vdW-DF2": 0.9, "RPBE": -1.8}, "spread_in_decades": 1.4}]}, {"of": "From the path's start over the saddle. The molecule can desorb instead, so this doesn't rank gases by how readily they react.", "rates": [{"celsius": 25, "log10_per_second": {"r²SCAN+rVV10": -6.0, "HSE06-D3(BJ)": -8.9, "rev-vdW-DF2": -7.7, "RPBE": -10.2}, "spread_in_decades": 2.9}, {"celsius": 250, "log10_per_second": {"r²SCAN+rVV10": 2.2, "HSE06-D3(BJ)": 0.6, "rev-vdW-DF2": 1.2, "RPBE": -0.2}, "spread_in_decades": 1.6}, {"celsius": 600, "log10_per_second": {"r²SCAN+rVV10": 6.6, "HSE06-D3(BJ)": 5.6, "rev-vdW-DF2": 6.0, "RPBE": 5.2}, "spread_in_decades": 1.0}]}, {"of": "Backwards from the path's end over the saddle.", "rates": [{"celsius": 25, "log10_per_second": {"r²SCAN+rVV10": 5.6, "HSE06-D3(BJ)": 5.8, "rev-vdW-DF2": 5.9, "RPBE": 3.4}, "spread_in_decades": 0.3}, {"celsius": 250, "log10_per_second": {"r²SCAN+rVV10": 8.7, "HSE06-D3(BJ)": 8.8, "rev-vdW-DF2": 8.9, "RPBE": 7.5}, "spread_in_decades": 0.2}, {"celsius": 600, "log10_per_second": {"r²SCAN+rVV10": 10.4, "HSE06-D3(BJ)": 10.4, "rev-vdW-DF2": 10.5, "RPBE": 9.6}, "spread_in_decades": 0.1}]}]}, "states": {"about": "All of these are r²SCAN+rVV10's, unless a key names another method. An atom's number is its place in the cell, and a bonded neighbour is any atom within about 1.3 times the sum of the covalent radii, which at a saddle can be a mere contact. Energies count from the surface before the step, with any arriving gas far away. An imaginary wavenumber is from DFT's curvature along a direction that the optimiser's model gave, so its size is roughly a lower limit. Stiff vibrations are the harmonic ones above 1300 cm⁻¹, of the atoms around the reacting bonds alone. A slab's gap and edges are those of the whole thin slab at its k-points, surface states and underside included, so they aren't the material's own. Where a molecule has no bound empty level, its LUMO is a state of its box. The dipole is the whole cell's, and is positive where its positive end is on top. Bader's charges are from VASP's smooth valence density, in basins that critic2 found, and in tests lay up to 0.23 e from those of our DFT code (about 6% of Si's, and 10% of H's). ", "in_order": [{"state": "the surface before the step", "is": "a minimum", "lengths_Å": {"Zn97–O88": 1.93}, "bonded_neighbours_Å": {"O88": "Zn76 1.93, Zn97 1.93, Zn100 1.93, Zn95 1.98", "Zn97": "O85 1.93, O88 1.93, O79 1.94, F103 2.07"}, "bader_charges_e": {"O88": -1.26, "Zn97": 1.3}, "gap_eV": {"r²SCAN+rVV10": 1.59, "HSE06-D3(BJ)": 2.91}, "band_edges_from_the_vacuum_eV": {"r²SCAN+rVV10": {"highest_filled": -6.82, "lowest_empty": -5.23}, "HSE06-D3(BJ)": {"highest_filled": -7.64, "lowest_empty": -4.73}}, "dipole_e_Å": -1.21}, {"state": "the arriving gas", "is": "a molecule of HF", "lengths_Å": {"F109–H110": 0.92}, "stiff_vibrations_per_cm": [4055], "bonded_neighbours_Å": {"F109": "H110 0.92", "H110": "F109 0.92"}, "bader_charges_e": {"F109": -0.77, "H110": 0.77}, "homo_lumo_gap_eV": {"r²SCAN+rVV10": 9.72, "HSE06-D3(BJ)": 10.73}}, {"state": "the path's start", "is": "a minimum", "energy_eV": -1.02, "lengths_Å": {"Zn97–F109": 3.74, "F109–H110": 1.07, "O88–H110": 3.02, "Zn97–O88": 1.95}, "stiff_vibrations_per_cm": [1829], "bonded_neighbours_Å": {"O88": "Zn100 1.93, Zn97 1.95, Zn76 1.96, Zn95 1.98", "Zn97": "O85 1.94, O88 1.95, O79 1.95, F103 2.06", "F109": "H110 1.07, Zn100 2.03", "H110": "F109 1.07, F107 1.23"}, "bader_charges_e": {"O88": -1.26, "Zn97": 1.3, "F109": -0.78, "H110": 0.75, "sum over the atoms from the gas": -0.03}, "gap_eV": {"r²SCAN+rVV10": 1.61, "HSE06-D3(BJ)": 2.93}, "dipole_e_Å": -1.31, "other_bonds_since_the_reactants": "Zn100–F109 and F107–H110 formed, and Zn100–F107 parted"}, {"state": "the saddle", "is": "a saddle", "energy_eV": 0.14, "lengths_Å": {"Zn97–F109": 2.4, "F109–H110": 1.14, "O88–H110": 1.24, "Zn97–O88": 2.09}, "angles_deg": {"H110–F109–Zn97": 52, "O88–Zn97–F109": 63}, "imaginary_wavenumber_per_cm": 313, "stiff_vibrations_per_cm": [1662], "bonded_neighbours_Å": {"O88": "H110 1.24, Zn95 2.01, Zn76 2.01, Zn97 2.09, Zn100 2.09", "Zn97": "O85 1.89, O79 1.92, O88 2.09, F103 2.10", "F109": "H110 1.14", "H110": "F109 1.14, O88 1.24"}, "bader_charges_e": {"O88": -1.29, "Zn97": 1.31, "F109": -0.76, "H110": 0.65, "sum over the atoms from the gas": -0.11}, "gap_eV": {"r²SCAN+rVV10": 1.62, "HSE06-D3(BJ)": 2.93}, "dipole_e_Å": -1.34}, {"state": "the path's end", "is": "a minimum", "energy_eV": -0.38, "lengths_Å": {"Zn97–F109": 2.12, "F109–H110": 2.55, "O88–H110": 0.98, "Zn97–O88": 2.07}, "stiff_vibrations_per_cm": [3558], "bonded_neighbours_Å": {"O88": "H110 0.98, Zn76 1.99, Zn97 2.07, Zn100 2.09", "Zn97": "O79 1.99, O85 1.99, O88 2.07, F103 2.04, F109 2.12", "F109": "Zn100 2.10, Zn97 2.12, Zn91 2.17", "H110": "O88 0.98"}, "bader_charges_e": {"O88": -1.29, "Zn97": 1.37, "F109": -0.77, "H110": 0.6, "sum over the atoms from the gas": -0.17}, "gap_eV": {"r²SCAN+rVV10": 1.62, "HSE06-D3(BJ)": 2.93}, "dipole_e_Å": -1.29, "other_bonds_since_the_reactants": "Zn91–F109 and Zn100–F109 formed, and O88–Zn95 parted"}]}, "structures": {"about": "Positions in Å of the reacting groups and the atoms that hold them, with the vacuum along +z. The minima and saddles are r²SCAN+rVV10's. The slab is periodic in its plane, so two bonded atoms may be printed a cell apart.", "the path's start": "Zn76 4.56 1.59 12.74; O79 1.83 -0.02 14.98; O85 4.54 -1.60 14.63; O88 4.56 1.66 14.70; Zn91 0.66 1.57 15.55; Zn95 6.34 1.58 15.55; Zn97 3.74 0.01 15.35; Zn100 3.52 3.20 15.25; F103 5.33 -0.01 16.66; F107 5.91 3.21 17.00; F109 3.65 3.21 17.27; H110 4.72 3.21 17.29", "the saddle": "Zn76 4.51 1.58 12.78; O79 1.80 -0.12 14.90; O85 4.60 -1.74 14.59; O88 4.42 1.57 14.80; Zn91 0.84 1.58 15.64; Zn95 6.29 1.57 15.55; Zn97 3.66 -0.29 15.35; Zn100 3.65 3.44 15.36; F103 5.34 -0.15 16.61; F107 5.35 3.29 16.61; F109 3.01 1.59 16.70; H110 3.74 1.58 15.83", "the path's end": "Zn76 4.61 1.58 12.54; O79 1.76 -0.12 14.90; O85 4.48 -1.53 14.72; O88 4.20 1.59 14.49; Zn91 0.82 1.58 15.71; Zn95 6.43 1.58 15.69; Zn97 3.59 -0.01 15.66; Zn100 3.59 3.18 15.69; F103 5.38 0.14 16.64; F107 5.39 3.03 16.65; F109 2.73 1.59 16.75; H110 3.25 1.62 14.25"}, "notes_on_the_results": {"doubts": ["One of the potential's lowest adsorbed complexes reacted as DFT relaxed it, by this step or another, so there may be a way with no barrier."]}, "run_times": ["search for the step's paths with the learned potential PET-MAD and D3(BJ) (110 atoms): 1,524 s on 16 vCPUs (AMD EPYC).", "starts for a second search with the learned potential PET-MAD and D3(BJ) (110 atoms): 269 s on 8 vCPUs (AMD EPYC).", "searches for saddles and their ends with a learned potential, and not DFT (110 atoms): 107 s on one shared H100.", "r²SCAN+rVV10 relaxation in VASP, with the learned potential PET-MAD choosing the steps, 6 runs (108 to 110 atoms): 488 to 3,183 s each on 32 vCPUs (AMD EPYC).", "r²SCAN+rVV10 single point in VASP, after a rough start in RPBE, 9 runs (108 to 110 atoms): 505 to 1,189 s each on 32 vCPUs (AMD EPYC, Intel Xeon).", "r²SCAN+rVV10 relaxation of a molecule in VASP, with the learned potential PET-MAD choosing the steps (2 atoms): 112 s on 8 vCPUs (AMD EPYC).", "r²SCAN+rVV10 single point of a molecule in VASP, after a rough start in RPBE (2 atoms): 94 s on 8 vCPUs (AMD EPYC).", "r²SCAN+rVV10 search for saddles and their ends in VASP, with the learned potential PET-MAD choosing the steps (110 atoms): 4,848 s on 32 vCPUs (Intel Xeon).", "search for the lowest product with the learned potential PET-MAD and D3(BJ) (110 atoms): 368 s on 16 vCPUs (AMD EPYC).", "rev-vdW-DF2 single point in VASP, after a rough start in RPBE, 5 runs (108 to 110 atoms): 483 to 725 s each on 16 vCPUs (AMD EPYC).", "RPBE single point in VASP, after a rough start in RPBE, 5 runs (108 to 110 atoms): 328 to 555 s each on 16 vCPUs (AMD EPYC, Intel Xeon).", "HSE06-D3(BJ) single point in VASP, after a rough start in RPBE, 5 runs (108 to 110 atoms): 725 to 1,046 s each on 32 vCPUs (AMD EPYC, Intel Xeon).", "rev-vdW-DF2 single point of a molecule in VASP, after a rough start in RPBE (2 atoms): 34 s on 8 vCPUs (AMD EPYC).", "RPBE single point of a molecule in VASP, after a rough start in RPBE (2 atoms): 20 s on 8 vCPUs (AMD EPYC).", "HSE06-D3(BJ) single point of a molecule in VASP, after a rough start in RPBE (2 atoms): 30 s on 8 vCPUs (AMD EPYC).", "r²SCAN+rVV10 force constants by finite differences in VASP, 4 runs (108 to 110 atoms): 8,323 to 9,295 s each on 32 vCPUs (AMD EPYC).", "r²SCAN+rVV10 force constants by finite differences in VASP (2 atoms): 263 s on 8 vCPUs (AMD EPYC)."]}